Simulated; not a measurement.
{"formula": "Tl5PaS4", "space_group": "C2/m", "property": "orbital make-up of the electronic states", "method": {"name": "r²SCAN+rVV10, with Löwdin's projections of the states", "program": "our DFT code", "known_error": "In our tests on 61 crystals, our DFT code and VASP agreed within 0.05 eV on a centre and 1 point on a share nine times in ten, but another choice of orbitals often changes a share by 10 to 60% of itself, and typically moves a centre by 0.1 eV, or by 0.3 for an early metal's d and 0.7 for a metal's p."}, "notes": ["Our DFT code projects the states on free atoms' orbitals, made orthogonal by Löwdin's method, and our own script averages over energy, so counts and shares are approximate.", "A shell's centre is the mean energy of the middle 80% of its filled states, over all its element's atoms, and its marks are the means around their 10% and 90% points. Its count includes its share of the bonds, so a formally empty shell has one too.", "Energies are from the Fermi level, and states are counted down to −12 eV, or −17 for Tl 6s, Tl 6p, Pa 6d and S 3p. A shell may have gaps between its marks, so its centre is a mean and needn't be a level. Weight in a distant band can pull a mark far out, and the centre too.", "In reality the 5f states of Pa are much changed by spin–orbit coupling and by correlation, which are left out, so their figures are only a rough guide.", "Densities of states are of both spins, and are converged to about 5%, except beside narrow peaks and in dips. Those at the Fermi level are averaged over about 0.1 eV, so beside a steep edge they take in its tail.", "The rest of the states lies in shells that aren't named, such as most elements' outer s, or in no orbital, as between the atoms. Most metals' empty p shells aren't projected on, so their neighbours' counts and shares take in part of that weight.", "The d shell of Pa is wide enough to take in part of the neighbours' states, so its weight in the filled states and at the Fermi level can be too high.", "These states are calculated without spin–orbit coupling, which would split Tl 6p.", "The remaining notes are on the crystal's structure and ground state.", "Few compounds of Pa have been made, so a missing competing phase is likelier than usual.", "A partly filled 5f shell has several states in r²SCAN, and a calculation can end in one that is up to 0.1 eV per atom above the lowest, with another gap and another ranking of the magnetic orders.", "r²SCAN puts the filled 5f levels of protactinium too high and the empty ones too low, which can close a gap.", "r²SCAN+rVV10 can give a metal moments that are too large, or that the real one lacks, and can choose the wrong order."], "caution": "The crystal's structure or ground state is in some doubt; see the notes after the results.", "structure": {"cell": {"a": 17.859, "b": 4.12, "c": 8.405, "beta": 113.32}, "sites": [["Tl", "2a", 0, 0, 0], ["Tl", "4i", 0.2919, 0, 0.1855], ["Tl", "4i", 0.3541, 0, 0.7311], ["Pa", "2c", 0, 0, 0.5], ["S", "4i", 0.1592, 0, 0.5438], ["S", "4i", 0.4664, 0, 0.2615]], "relaxed_in": "r²SCAN+rVV10", "starting_structure": "a calculated one from the Alexandria database"}, "values": {"filled_shells": {"Tl 6s": {"electrons_per_atom": 1.7, "centre_eV": -6.09, "lower_mark_eV": -8.2, "upper_mark_eV": -2.8}, "Tl 6p": {"electrons_per_atom": 1.1, "centre_eV": null, "lower_mark_eV": null, "upper_mark_eV": -1.1}, "Pa 6d": {"electrons_per_atom": 2.3, "centre_eV": null, "lower_mark_eV": null, "upper_mark_eV": -3.1}, "Pa 5f": {"electrons_per_atom": 1.8, "centre_eV": -1.59, "lower_mark_eV": -4.0, "upper_mark_eV": -0.4}, "S 3p": {"electrons_per_atom": 4.5, "centre_eV": -3.87, "lower_mark_eV": -6.3, "upper_mark_eV": -2.7}}, "states_at_the_fermi_level_per_eV_per_atom": 0.23, "mean_states_per_eV_per_atom_in_ranges_from_the_fermi_level": {"−1.5 to 0 eV": 0.13, "−0.3 to 0 eV": 0.14, "0 to 0.3 eV": 0.52, "0 to 1.5 eV": 1.09}, "shares_at_the_fermi_level_percent": {"Tl 6p": 62, "Pa 5f": 15, "Tl 6s": 8, "S 3p": 6, "Pa 6d": 3, "the rest": 6}, "states_at_the_fermi_level_per_eV_per_atom_of_its_element": {"Tl 6s": 0.036, "Tl 6p": 0.28, "Pa 6d": 0.079, "Pa 5f": 0.33, "S 3p": 0.034}}, "ground_state": {"method": "r²SCAN+rVV10", "program": "our DFT code", "energy_above_hull_meV_per_atom": 73, "magnetic_order": "antiferromagnetic", "kind_of_order_is_decided_in_this_method": false}, "notes_on_the_results": {"notes": ["Part of Tl 6p lies far down, among the s bands, which pull its lower mark down to −12.4 eV, and can pull its centre too, which comes out at −5.07 eV, so neither is given as a value.", "Part of Pa 6d lies far down, among the s bands, which pull its lower mark down to −14.1 eV, and can pull its centre too, which comes out at −6.10 eV, so neither is given as a value.", "Within 1.5 eV of the Fermi level the density of states, per eV and atom and averaged over about 0.1 eV, is highest (1.74) at +1.15 eV. Unaveraged, it is under 0.002, as in a gap or a very light band, from about −1.53 to −0.93 eV.", "The remaining notes are on the crystal's structure and ground state.", "The crystal's relaxation moved far from the starting structure.", "The ground state's moments on protactinium are the spins alone, without the orbital moments that spin–orbit coupling brings. The real moments on protactinium, and their order, may be quite different, or they may vanish.", "The magnetic order is undecided, since the lowest states are too close to rank with confidence.", "Spin–orbit coupling takes the ground state's density of states at the Fermi level from 0.23 to 0.31 per eV per atom."]}, "run_times": {"this_property": ["Our DFT code, r²SCAN+rVV10 single point with density of states (20 atoms, 5×5×5 k-mesh, 648-point k-mesh for the density of states, spin-polarised): 6.8 min on 16 vCPUs (Intel Xeon)."]}}